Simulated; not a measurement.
{"formula": "Cs2AgPuBr6", "space_group": "P-3m1", "property": "relaxed structure and formation energy", "method": {"name": "r²SCAN+rVV10", "program": "dft", "known_error": "On compounds of Pa to Cm in our tests, with or without rVV10, it missed over 50 measured formation enthalpies by 0.07 to 0.08 eV per atom and 147 volumes by 2.2% on average."}, "notes": ["A learned potential took the relaxation's first steps, and DFT finished it. No distortion of lower symmetry was looked for, except any that an order of spins or orbitals brings, so the crystal may be unstable against one.", "The hull is built from a list of measured and predicted phases of these elements, in the same method. Most of those were relaxed by a learned potential and then loosely by DFT, which in a few left the potential's cell as it was.", "In our tests the cohesive energies of 22 transition metals missed by 0.4 eV per atom on average, and a compound carries its elements' errors in proportion.", "In our tests the cohesive energies of Th to Cm missed by up to 1 eV per atom.", "The density takes Pu's mass number as 244.", "The formation energy is relative to bcc Cs, fcc Ag, distorted δ-Pu (not its usual form, antiferromagnetic in r²SCAN+rVV10, unlike the real metal) and solid Br₂.", "A partly filled 5f shell has several states in r²SCAN, and a calculation can end in one that is up to 0.1 eV per atom above the lowest, with another gap and another ranking of the magnetic orders.", "The moments on plutonium are the spins alone, without the orbital moment, which opposes the spin and is usually as large or larger. The real moments on plutonium, and their order, may be quite different, or they may vanish. With five 5f electrons plutonium's real moment is about 1 μB at most, and with six it is zero, so a larger spin here doesn't mean a larger real moment.", "Plutonium has no stable isotope, so this crystal is radioactive.", "Whether the band gap is direct is left open, since the calculated cell, of 20 atoms, is nearly 2 copies of a smaller one, whose bands it folds together. r²SCAN puts the filled 5f levels of plutonium too high and the empty ones too low, so the real gap may be much wider than r²SCAN's, as it was by 1.5 to 2 eV in our tests of three dioxides.", "r²SCAN+rVV10 can choose the wrong magnetic order, or give one to a crystal that really has none."], "caution": "Some of these results are doubtful; see the notes after them.", "structure": {"cell": {"a": 7.775, "c": 6.674}, "sites": [["Cs", "2d", "1/3", "2/3", 0.2395], ["Ag", "1a", 0, 0, 0], ["Pu", "1b", 0, 0, 0.5], ["Br", "6i", 0.1728, 0.8272, 0.7491]], "relaxed_in": "r²SCAN+rVV10", "before_relaxation": {"source": "a calculated one from the Alexandria database", "space_group": "P-3m1", "cell": {"a": 7.989, "c": 6.906}, "sites": [["Cs", "2d", "1/3", "2/3", 0.2414], ["Ag", "1a", 0, 0, 0], ["Pu", "1b", 0, 0, 0.5], ["Br", "6i", 0.1679, 0.8321, 0.7458]]}}, "values": {"formation_energy_eV_per_atom": -1.732, "energy_above_hull_meV_per_atom": 0, "cohesive_energy_eV_per_atom": 3.46, "band_gap_eV": 1.09, "density_g_per_cm3": 5.21, "volume_Å3_per_atom": 34.94, "magnetic_order": "ferromagnetic", "kind_of_order_is_decided_in_this_method": false, "net_moment_μB_per_formula_unit": 5.0, "dimensions_of_bonding": 3, "is_polar": false, "nearest_neighbours_Å": {"Pu–Br": 2.86, "Ag–Br": 2.87, "Cs–Br": 3.89}, "neighbours": {"Cs": "12 Br (6 at 3.89, 3 at 3.92 and 3 at 4.03 Å) [CsBr₁₂ anticuboctahedron]", "Ag": "6 Br at 2.87 Å and 2 Pu at 3.34 Å [AgBr₆ octahedron]", "Pu": "6 Br at 2.86 Å and 2 Ag at 3.34 Å [PuBr₆ octahedron]", "Br": "1 Pu at 2.86 Å, 1 Ag at 2.87 Å and 4 Cs (2 at 3.89, 1 at 3.92 and 1 at 4.03 Å)"}, "lowest_mixture_of_other_formulas": [{"formula": "Cs3PuBr6", "space_group": "P2_1/c", "share_of_atoms": 0.6, "formation_energy_eV_per_atom": -2.055, "structure_is_by_analogy": true}, {"formula": "AgBr", "space_group": "Fm-3m", "share_of_atoms": 0.2, "formation_energy_eV_per_atom": -0.436, "structure_is_from": "the Materials Project"}, {"formula": "CsPu2Br7", "space_group": "Pnma", "share_of_atoms": 0.2, "formation_energy_eV_per_atom": -1.999, "structure_is_by_analogy": true}], "energy_above_that_mixture_meV_per_atom": -12}, "notes_on_the_results": {"notes": ["Through its 6 Br, Ag shares faces with 2 Pu. Through its 6 Br, Pu shares faces with 2 Ag. That count leaves out Cs.", "Another structure of this formula, one built by analogy with a form of Cs₂AgCeBr₆, in space group Fm-3m, lies 11 meV per atom above the crystal.", "The magnetic order is undecided, since the lowest states are too close to rank with confidence.", "A distortion to a lower symmetry strains the crystal by up to 0.6% and shifts atoms by up to 0.06 Å, which is averaged out in the structure that is given.", "A further run with spin–orbit coupling isn't counted, since we couldn't show that it has the same state of the electrons.", "The bands are those of the cell of 20 atoms that gives the energy. It is made of copies or near copies of a smaller one, of 10 atoms, but a fresh run in that ended 1.8 meV per atom higher, with a gap of 1.08 eV on its own k-mesh. Such a difference can come from another state of the electrons, from a slight distortion that is lost, or from the k-mesh.", "A further start on the same structure and k-points, with the DFT code's light search for a lower state, ended at the same energy. That search tries few states, and is no full test of this one's stability, so there may be a lower one, with other bands."]}, "run_times": {"relaxation_and_ground_state": ["The learned potential PET-OMat, first guess at the structure, which DFT may not use (10 atoms): 9 s on 4 vCPUs (Intel Xeon).", "r²SCAN+rVV10 single point, 3 runs (10 atoms, spin-polarised): from 43 s (80 k-points, light settings) to 59 s (36 k-points) on 4 vCPUs (Intel Xeon), summing to 2.4 min.", "r²SCAN+rVV10 single point, 10 runs (spin-polarised): from 9 s (10 atoms, 128 k-points, light settings) to 7.0 min (40 atoms, 32 k-points, light settings) on 16 vCPUs (Intel Xeon), summing to 18 min.", "r²SCAN+rVV10 relaxation, 5 runs (spin-polarised): from 40 s (10 atoms, 150 k-points, 2 steps) to 14 min (20 atoms, 75 k-points, 10 steps) on 16 vCPUs (Intel Xeon), summing to 34 min.", "r²SCAN+rVV10 single point with band energies, 5 runs (spin-polarised): from 75 s (10 atoms, 24 k-points, bands at 17 k-points) to 15 min (20 atoms, 75 k-points, bands at 45 k-points) on 16 vCPUs (Intel Xeon), summing to 44 min.", "r²SCAN+rVV10+SOC single point with band energies, 2 runs (10 atoms, 24 k-points): 3.5 min (bands at 17 k-points) and 7.4 min (with a search for the band edges over many further k-points) on 16 vCPUs.", "r²SCAN+rVV10 single point with a light search for a lower state (20 atoms, 75 k-points, spin-polarised): 5.3 min on 16 vCPUs (Intel Xeon).", "Together these used 30 vCPU-hours."]}}